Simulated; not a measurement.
{"formula": "Zn3(BO3)(PO4)", "space_group": "P-6", "property": "band gap", "method": {"name": "HSE06, without phonons or spin–orbit coupling, but for the values that name the coupling", "program": "dft", "known_error": "In our tests on crystals other than halides to which it gave 4 to 6 eV, HSE06 missed 14 measured band gaps by 0.4 eV on average, nearly always too narrow, and 28 edges of absorption by as much, either way."}, "values": {"band_gap_eV": 5.18, "gap_type": "indirect", "valence_top_at": "K", "conduction_bottom_at": "Γ", "least_direct_gap_eV": 5.29, "least_direct_gap_at": "Γ", "band_gap_with_spin_orbit_eV": 5.18}, "structure": {"cell": {"a": 8.431, "c": 13.012}, "sites": [["Zn", "6l", 0.0015, 0.3388, 0.2443], ["Zn", "6l", 0.0217, 0.6952, 0.1175], ["Zn", "6l", 0.3502, 0.3466, 0.3857], ["B", "2g", 0, 0, 0.2151], ["B", "2h", "1/3", "2/3", 0.2238], ["B", "2i", "2/3", "1/3", 0.3063], ["P", "3j", 0.371, 0.0226, 0], ["P", "3k", 0.0205, 0.3217, 0.5], ["O", "3j", 0.1751, 0.3807, 0], ["O", "3j", 0.3053, 0.1623, 0], ["O", "3k", 0.066, 0.5235, 0.5], ["O", "3k", 0.373, 0.1874, 0.5], ["O", "6l", 0.0999, 0.2866, 0.4015], ["O", "6l", 0.1884, 0.1105, 0.214], ["O", "6l", 0.2144, 0.7338, 0.2264], ["O", "6l", 0.4828, 0.0497, 0.0987], ["O", "6l", 0.5659, 0.4204, 0.3053]], "relaxed_in": "r²SCAN", "starting_structure": "a measured one from the Crystallography Open Database"}, "ground_state": {"method": "r²SCAN", "program": "dft", "energy_above_hull_meV_per_atom": 4, "band_gap_eV": 3.82, "magnetic_order": "none"}, "notes_on_the_results": {"notes": ["Spin–orbit coupling doesn't change the gap in r²SCAN on this structure, and so is taken not to change HSE06's."]}, "run_times": {"this_property": ["HSE06 single point with band energies (72 atoms, 18 k-points, bands at 2 k-points): 1.7 min on 32 vCPUs (AMD EPYC).", "r²SCAN+SOC single point with band energies (72 atoms, 18 k-points, with a search for the band edges over many further k-points): 3.3 min on 16 vCPUs (AMD EPYC).", "Together these used 1.8 vCPU-hours.", "Of these, the runs added for a study of the band edges with spin–orbit coupling (methods run: r²SCAN+SOC) used 53 vCPU-minutes.", "A calculation may also rest on runs that weren't added for it."]}}